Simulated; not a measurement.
{"formula": "K2LiAsS4", "space_group": "Fddd", "property": "electric field gradients and quadrupole couplings", "method": {"name": "r²SCAN+rVV10", "program": "dft", "known_error": "In our tests on 74 crystals, 83 quadrupole couplings of various elements lay typically 10% from the measured ones, and within 25% four times in five, though small ones can be far off."}, "notes": ["The gradients are for atoms at rest. Vzz is the tensor's principal value of largest size. A coupling is the size of eQVzz/h, for the isotope's tabulated quadrupole moment Q (Stone, IAEA, INDC(NDS)-0833, 2021).", "The remaining notes are on the crystal's structure and ground state.", "The gap in r²SCAN+rVV10 is typically 20 to 30% too narrow, by our tests."], "values": {"sites": {"K": {"Vzz_1e21_V_per_m2": 2.1, "asymmetry": 0.61, "isotope": "39K", "quadrupole_coupling_size_MHz": 3.06, "highest_NQR_line_MHz": 1.62}, "Li": {"Vzz_1e21_V_per_m2": 0.055, "asymmetry": 0.7, "isotope": "7Li", "quadrupole_coupling_size_MHz": 0.053, "highest_NQR_line_MHz": 0.029}, "As": {"Vzz_1e21_V_per_m2": 0.25, "asymmetry": 0.22, "Vzz_axis": "along c", "isotope": "75As", "quadrupole_coupling_size_MHz": 1.88, "highest_NQR_line_MHz": 0.948}, "S": {"Vzz_1e21_V_per_m2": 21.5, "asymmetry": 0.04, "isotope": "33S", "quadrupole_coupling_size_MHz": 36.0, "highest_NQR_line_MHz": 18.0}}}, "structure": {"origin_choice": 2, "cell": {"a": 5.689, "b": 12.777, "c": 23.173}, "sites": [["K", "16g", 0.125, 0.125, 0.3059], ["Li", "8a", 0.125, 0.125, 0.125], ["As", "8b", 0.125, 0.125, 0.625], ["S", "32h", 0.0945, 0.2742, 0.8224]], "relaxed_in": "r²SCAN+rVV10", "starting_structure": "a calculated one from the Alexandria database"}, "ground_state": {"method": "r²SCAN+rVV10", "program": "dft", "energy_above_hull_meV_per_atom": 68, "magnetic_order": "none"}, "notes_on_the_results": {"notes": ["By Löwdin's projections, As's p orbital along the axis of Vzz holds 0.92 electrons, and the two across it 0.94 each on average. These counts move charge from anions to cations, so they compare only between sites with like neighbours, and to about 0.03 electron. In our tests an imbalance of under 0.2 electron followed the gradient poorly."]}, "run_times": {"this_property": ["r²SCAN+rVV10 single point with electric field gradients (16 atoms, 120 k-points): 19 s on 16 vCPUs (Intel Xeon).", "r²SCAN+rVV10 single point (16 atoms, 120 k-points): 24 s on 16 vCPUs (Intel Xeon).", "Together these used 11 vCPU-minutes."]}}